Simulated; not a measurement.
{"material": "amorphous Zr₂Al₂O₇", "defect": "interstitial Cl", "method": "These results are calculated by density functional theory, in the hybrid HSE06 unless a key names another functional. The film is modelled by 6 periodic cells, with no surface, which were chosen from 8 for a low energy and a wide gap. First the learned potential PET-MAD-S 1.6 quenched them from the melt at about 60 K/ps, with springs to keep hot anions from pairing. r²SCAN then aged each by keeping whichever of over 100 local disturbances lowered it, and r²SCAN+rVV10 relaxed it to zero stress. Plain r²SCAN then relaxed its atoms once more. Each site is a random hollow of a cell. The film only relaxes about the defect, and isn't melted or annealed with it, so an impurity that was there during growth may be bonded otherwise. The search can move the defect by a bond or more, and to another place at each charge. Our plane-wave PAW DFT code relaxed each charge at fixed volume and spin, first in r²SCAN (500 eV) from distorted starts and from the neighbouring charges' structures, and then in HSE06 (450 eV) from the best of those, at Γ. Spin–orbit coupling and zero-point motion are left out. Charged cells have Kumagai and Oba's correction, and vertical levels that of Gake et al., both in our own code, with the film's dielectric constants from perturbation theory in r²SCAN, at Γ in one to three of its cells. A carrier that is trapped away from the defect gets a point charge of its own, even in a neutral cell. Where such a neutral has one pair and no spin, the defect's point charge is shifted by the dipole of the ions' moves. With a distant carrier the correction is rough, and can be off by more than the error stated below.", "known_error": "In our tests, mostly on vacancies, H and main-group guests in oxides and nitrides, a site's thermodynamic level in HSE06 moved by 0.05 eV in VASP at the same structures (root mean square), by 0.2 in a cell four times as large, and by 0.2 with 60% more starts, which moved a mean of six sites by 0.1. Most hardly moved, and a few by 1 eV or more. Those starts moved HSE06's vertical levels by 0.4 eV, and formation energies in both HSE06 and r²SCAN by 0.2, apart from two sites in Si₃N₄. Where we compared them, HSE06's gaps of such cells lay from about 1.5 eV under measured ones (SiO₂ and AlN) to about 1 over (Nb₂O₅), so whether a level near an edge is in a real film's gap isn't settled.", "check_against_measurements": "In HSE06, eleven vertical levels in amorphous oxides were 0.9 eV from measured absorption, photoemission and detrapping energies (root mean square), which misses our bar of 0.6, though an absorption also has the attraction that these leave out. The error in a change was 1.2 eV, against 2.1 for predicting none. HSE06's thermodynamic levels in two silicate glasses failed against redox potentials in melts: under 80% of pairs were in order, and changes were worse than predicting none. A melt compensates each charge and these cells don't, and the errors follow the defect's charge, by about 1 eV for each unit.", "definitions": "A level is the Fermi level at which two relaxed charges are equal in energy, whatever barrier lies between them. A vertical level keeps the atoms of its first charge, and has no attraction between electron and hole. Each method's edges are its own highest filled and lowest empty levels of the same cell with nothing added. They can be tail states, and they and the film's own traps can lie on the miscoordinated atoms that a fast quench leaves. U is the level at which a charge gains an electron less that at which it loses one. It is given only at sites where every carrier is on or beside the defect, so its mean needn't be the difference of the mean levels. A carrier counts as spread if under about half of it lies in a sphere of 15 atoms' volume. So small a cell can't hold a shallow, hydrogen-like state. A state with no unpaired electron is spin-restricted. Some vertical levels' final states were also tried with two unpaired electrons, of parallel or opposed spins, and the lowest that is on or beside the defect counts. Each method has its own state of each charge, which is the lowest that it found before any correction, except that one with a spread carrier has to be 0.7 eV lower to count, and one with a carrier trapped elsewhere 0.5 eV. Charges that weren't tried can be lower, as the film itself can trap further carriers. A bond is any contact within 0.45 Å of the covalent radii's sum that no third atom bridges at over 80°. But two cations, or two anions, that have two N or O neighbours in common count as bonded only if they share a filled orbital near the gap. Formation energies have the Fermi level at the method's own valence edge, and exchange atoms with Cl₂ molecules. They leave out what the glass itself gained, where undoing the defect shows a gain. An atom's spin or share is that in its Voronoi cell. Where a state lists contacts between the film's cations, two that have an N or O neighbour in common appear only if they share a filled orbital near the gap. A real bond can be missing from that list.", "charges_tried": ["+1", "0", "−1"], "site": "6 of 6", "place_angstrom": [2.63, 10.73, 10.31], "the_host_cells_atoms_by_number_of_bonds_in_r2scan": {"Al": {"4": 12, "5": 7, "6": 1}, "O": {"2": 2, "3": 62, "4": 5, "5": 1}, "Zr": {"5": 2, "6": 11, "7": 6, "8": 1}}, "structure_before_relaxing_made_from_the_r2scan_host": {"lattice_angstrom": [[11.048, -0.117, -0.36], [-0.117, 11.041, 0.111], [-0.36, 0.111, 11.042]], "positions_angstrom": {"Al1": [9.02, 8.22, 4.74], "Al2": [2.65, 10.62, 2.35], "Al3": [5.67, 11.03, 6.75], "Al4": [3.94, 6.44, 6.28], "Al5": [9.62, 8.71, 8.34], "Al6": [8.91, 4.61, 0.63], "Al7": [7.13, 10.67, 3.68], "Al8": [0.46, 10.47, 6.82], "Al9": [2.37, 8.99, 0.42], "Al10": [9.7, 0.18, 9.19], "Al11": [9.42, 9.19, 0.56], "Al12": [5.94, 4.72, 7.82], "Al13": [8.61, 5.56, 3.72], "Al14": [2.95, 0.6, 6.79], "Al15": [5.96, 3.73, -0.02], "Al16": [3.17, 3.67, 6.39], "Al17": [4.29, 1.49, 4.34], "Al18": [1.43, 1.29, 10.84], "Al19": [8.94, 4.15, 6.28], "Al20": [6.25, 3.6, 3.49], "O21": [9.26, 1.82, 7.86], "O22": [4.35, 4.64, -0.03], "O23": [7.74, 8.59, 0.64], "O24": [0.22, 1.42, 3.34], "O25": [2.82, 5.28, 5.41], "O26": [0.23, 1.05, 9.61], "O27": [1.49, 5.88, 9.6], "O28": [1.78, 10.68, 0.77], "O29": [10.72, 8.59, 4.51], "O30": [8.55, 9.6, 3.78], "O31": [1.68, 7.55, 1.0], "O32": [3.62, 2.22, 7.44], "O33": [5.72, 3.59, 1.79], "O34": [7.41, 3.96, 7.15], "O35": [0.45, 3.9, 3.93], "O36": [10.13, 4.37, 7.55], "O37": [9.65, 5.37, 5.15], "O38": [1.59, 2.4, 1.07], "O39": [5.91, 9.32, 3.54], "O40": [2.02, 10.0, 6.14], "O41": [4.87, 10.57, 10.47], "O42": [3.09, 2.7, 4.82], "O43": [5.23, 8.0, 10.44], "O44": [5.68, 3.58, 9.15], "O45": [5.26, 7.21, 1.98], "O46": [4.41, 4.82, 7.06], "O47": [6.75, -0.06, 1.81], "O48": [1.39, 3.78, 6.79], "O49": [5.86, 2.08, 4.12], "O50": [8.96, 2.95, 1.48], "O51": [6.36, 1.15, 7.88], "O52": [6.65, 2.02, -0.24], "O53": [7.15, 5.06, 0.29], "O54": [8.7, 8.13, 6.46], "O55": [7.9, 3.97, 3.88], "O56": [1.0, 6.65, 3.8], "O57": [8.74, 3.92, 9.99], "O58": [5.43, 5.19, 3.74], "O59": [5.74, 6.82, 6.0], "O60": [4.36, 0.34, 5.65], "O61": [9.51, 10.76, 1.37], "O62": [3.49, 7.51, 7.73], "O63": [1.48, 9.86, 3.4], "O64": [1.16, 7.09, 6.46], "O65": [2.97, 2.02, 10.27], "O66": [9.52, 2.61, 5.52], "O67": [2.39, 8.85, 9.79], "O68": [6.97, 10.97, 5.52], "O69": [7.81, 7.06, 4.05], "O70": [10.34, 8.38, 1.8], "O71": [2.74, 4.47, 2.14], "O72": [0.64, 3.54, 9.71], "O73": [1.23, 1.02, 7.15], "O74": [7.97, 8.18, 8.98], "O75": [3.69, 7.66, 4.8], "O76": [0.21, 9.27, 8.04], "O77": [6.46, 6.23, 8.55], "O78": [0.48, 5.0, 0.7], "O79": [8.52, 1.05, 3.35], "O80": [5.72, 9.39, 7.47], "O81": [10.39, -0.08, 5.23], "O82": [10.4, 7.07, 8.55], "O83": [3.71, 9.41, 1.6], "O84": [3.69, 10.89, 8.27], "O85": [8.41, 0.96, 10.11], "O86": [9.07, 6.34, 10.84], "O87": [3.33, 1.05, 2.92], "O88": [9.8, 9.58, 10.03], "O89": [9.45, 5.4, 2.22], "O90": [9.04, 10.43, 7.76], "Zr91": [1.86, 2.72, 3.06], "Zr92": [5.63, 7.43, 3.99], "Zr93": [5.73, 9.27, 1.1], "Zr94": [1.75, 8.39, 4.85], "Zr95": [8.14, 1.14, 1.0], "Zr96": [4.26, 9.05, 9.01], "Zr97": [6.95, 7.81, 7.28], "Zr98": [9.71, 2.69, 3.41], "Zr99": [2.29, 4.18, 0.01], "Zr100": [0.23, 2.64, 8.04], "Zr101": [0.19, 6.7, 1.95], "Zr102": [4.57, 1.44, 9.24], "Zr103": [10.38, 5.26, 9.42], "Zr104": [4.54, 5.3, 1.92], "Zr105": [7.62, 2.53, 8.98], "Zr106": [0.82, 5.32, 5.46], "Zr107": [10.43, 10.3, 3.2], "Zr108": [8.82, 0.69, 6.12], "Zr109": [1.4, 7.54, 8.45], "Zr110": [7.1, 7.05, 10.41], "Cl111": [2.63, 10.73, 10.31]}}, "gap_in_hse06_ev": 5.43, "gap_in_r2scan_ev": 4.22, "levels": [{"charges": "+1/0", "above_valence_edge_in_hse06_ev": 2.33, "below_conduction_edge_in_hse06_ev": 3.1, "above_valence_edge_in_r2scan_ev": 1.28}, {"charges": "0/−1", "above_valence_edge_in_hse06_ev": 1.33, "below_conduction_edge_in_hse06_ev": 4.1, "above_valence_edge_in_r2scan_ev": 0.57}, {"charges": "+1/−1", "above_valence_edge_in_hse06_ev": 1.83, "below_conduction_edge_in_hse06_ev": 3.6, "above_valence_edge_in_r2scan_ev": 0.93}], "vertical_levels": [{"from_charge": "0", "to_charge": "+1", "above_valence_edge_in_hse06_ev": -0.22, "below_conduction_edge_in_hse06_ev": 5.65, "notes_on_hse06": ["Here it lies within the valence band."]}, {"from_charge": "0", "to_charge": "−1", "above_valence_edge_in_hse06_ev": 3.37, "below_conduction_edge_in_hse06_ev": 2.06}], "u_by_charge_in_hse06_ev": {"0": -0.99}, "states_in_hse06": [{"charge": "+1", "unpaired_electrons": 0, "carriers": "on or beside the defect", "lowest_of_the_charges_tried_at_fermi_levels": "below 1.83 eV", "formation_energy_in_hse06_ev": 0.31, "formation_energy_in_r2scan_ev": 0.99, "correction_included_in_hse06_ev": 0.28, "bonds_of_the_added_Cl": "O at 1.64, Zr at 2.51 Å", "new_bonds_between_anions": ["O41–Cl111 at 1.64 Å"], "other_minima": [{"uncorrected_energy_over_this_in_hse06_ev": 0.36, "unpaired_electrons": 0}, {"uncorrected_energy_over_this_in_hse06_ev": 1.08, "unpaired_electrons": 2}], "unpaired_electrons_tried_in_either_method": [0, 2], "starts": {"HSE06": 3, "r²SCAN": 26}, "largest_force_ev_per_angstrom": 0.034, "relaxed_positions_of_atoms_that_moved_over_0.15_angstrom": {"Al10": [9.54, 0.2, 9.08], "Al12": [5.98, 4.87, 7.68], "Al15": [5.74, 3.83, -0.06], "Al16": [3.09, 3.76, 6.23], "Al18": [0.85, 1.07, 11.15], "O22": [4.38, 5.2, 0.08], "O26": [0.06, 1.07, 9.67], "O28": [1.63, 10.52, 0.9], "O32": [3.42, 2.3, 7.28], "O33": [5.56, 3.69, 1.79], "O38": [1.74, 2.33, 0.96], "O41": [4.82, 10.38, 10.73], "O42": [3.13, 2.8, 4.68], "O44": [5.77, 3.74, 9.04], "O48": [1.32, 3.77, 6.66], "O51": [6.27, 1.33, 7.85], "O52": [6.82, 2.28, -0.22], "O65": [3.68, 3.04, 10.36], "O72": [0.85, 3.53, 9.6], "O84": [3.78, 11.02, 8.35], "Zr92": [5.69, 7.37, 4.12], "Zr93": [5.83, 9.1, 1.36], "Zr99": [2.44, 4.27, -0.08], "Zr102": [4.52, 1.99, 8.85], "Zr104": [4.43, 5.38, 2.04], "Cl111": [4.03, 11.77, 11.1]}}, {"charge": "0", "unpaired_electrons": 1, "carriers": "on or beside the defect", "formation_energy_in_hse06_ev": 2.64, "formation_energy_in_r2scan_ev": 2.27, "bonds_of_the_added_Cl": "Al at 2.23, Zr at 2.49 Å", "atoms_with_most_spin": [{"atom": "O65", "spin": 0.62, "from_the_added_atom_angstrom": 2.3, "bonds": "Al at 2.02, Zr at 2.17, Zr at 2.27 Å"}, {"atom": "Cl111", "spin": 0.26}], "other_minima": [{"uncorrected_energy_over_this_in_hse06_ev": 0.35, "unpaired_electrons": 1}], "unpaired_electrons_tried_in_either_method": [1], "starts": {"HSE06": 2, "r²SCAN": 27}, "largest_force_ev_per_angstrom": 0.025, "relaxed_positions_of_atoms_that_moved_over_0.15_angstrom": {"Al15": [5.8, 3.77, -0.06], "Al18": [0.99, 1.12, 11.12], "O22": [4.36, 5.1, 0.01], "O26": [0.09, 1.06, 9.68], "O28": [1.43, 10.5, 1.01], "O41": [5.16, 10.35, 10.46], "O44": [5.77, 3.65, 9.04], "O65": [3.7, 3.05, 10.37], "O72": [0.84, 3.54, 9.65], "O84": [3.91, 10.95, 8.21], "Zr99": [2.37, 4.31, -0.01], "Zr102": [4.69, 1.71, 8.98], "Cl111": [3.07, 11.94, 10.9]}}, {"charge": "−1", "unpaired_electrons": 0, "lowest_of_the_charges_tried_at_fermi_levels": "above 1.83 eV", "formation_energy_in_hse06_ev": 3.98, "formation_energy_in_r2scan_ev": 2.84, "correction_included_in_hse06_ev": -0.08, "bonds_of_the_added_Cl": "Al at 2.15, Zr at 2.47 Å", "unpaired_electrons_tried_in_either_method": [0], "starts": {"HSE06": 1, "r²SCAN": 17}, "largest_force_ev_per_angstrom": 0.03, "relaxed_positions_of_atoms_that_moved_over_0.15_angstrom": {"Al10": [9.46, 0.12, 9.13], "Al15": [5.7, 3.78, -0.08], "Al18": [0.87, 1.13, 11.12], "O22": [4.37, 5.2, 0.03], "O26": [-0.18, 1.19, 9.78], "O28": [1.37, 10.53, 1.06], "O33": [5.6, 3.76, 1.76], "O39": [5.91, 9.38, 3.7], "O41": [5.01, 10.53, 10.43], "O45": [5.23, 7.37, 2.04], "O49": [5.81, 2.15, 3.99], "O63": [1.5, 9.86, 3.56], "O65": [3.77, 2.95, 10.5], "O72": [0.85, 3.52, 9.64], "O83": [3.66, 9.57, 1.5], "O84": [4.03, 10.9, 8.07], "O85": [8.22, 0.89, 10.07], "Zr99": [2.5, 4.18, -0.06], "Zr102": [4.65, 1.62, 9.21], "Zr104": [4.47, 5.47, 1.97], "Cl111": [2.39, 11.61, 9.96]}}]}